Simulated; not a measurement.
{"material": "Pd(001) on BaWO₄(101) (scheelite structure)", "family": "metal films on oxides and halides", "design": {"metal": "Pd(001)", "substrate": "BaWO4(101)"}, "interface": "Pd(001) on BaWO₄(101) (scheelite structure)", "metal_structure": "fcc", "model": "A clean film on a clean face, at 0 K. It is strained to a common cell with at least six of its atoms to a layer, and never to a smaller one or a multiple of that, even where the two lattices match, so it usually meets the face at many different sites. The work of adhesion is the work to part them, or twice the metal's surface energy if that is less. The contact angle follows from it by the Young–Dupré equation.", "method": "r²SCAN+rVV10 with PAW at 450 eV, in the DFT code. The learned potential PET-MAD searched for the face's reconstruction and the film's placing, and DFT relaxed the lowest that it found, with the ceramic's lower half held and the film's outer layers rigid. There is no dipole correction. Each material's crystal and surface energy, and an insulator's band edges, were calculated once beforehand, and aren't among this design's timed runs.", "check_against_measurements": {"summary": "The work of adhesion was compared with published wetting, mostly read at second hand (Harding 1970, Ogino 1973, Li 1992, Gladkikh 2015, and others). Nearly all is of liquid drops, whose works were divided by 0.78, the median ratio of the liquids' measured tensions to the calculated surface energies. On 46 pairs, changes were 0.73 J/m² off, against 0.84 for predicting none, but changes of substrate alone were no better than predicting none, and Fe, Co and Ni on silica came out about 1 J/m² too low. So the least change is supported only for a change of metal. A single contact angle, fitted to all pairs, does better, at 0.60. Pairs that reacted in the laboratory were left out, though some are allowed here, such as Ti on MgO. The angle was not scored, and the height and the barrier are unchecked. Three pairs that were found later, on Y₂O₃ and BaTiO₃, were missed by 0.4 to 0.6 J/m², and leave those figures nearly as they are. Only 16 of the listed crystals were compared, so the rest are unchecked, as are films of Sb, Bi and compounds.", "properties": {"work of adhesion": {"bar": "missed, with an error in a change of 0.73 J/m² where at most 0.45 was allowed, and 73% of signs right where 80% were needed", "least_change_taken_as_resolved": "0.8 J/m²"}}, "failed": {"a work of adhesion's change between two substrates": "an error in a change of 0.68 J/m², against a bar of 0.45 and 0.60 for predicting no change"}}, "warnings": ["There is no Hubbard U, and no spin unless the metal is a magnet, so electrons that pass to the oxide's cations are poorly described."], "work_of_adhesion_J_per_m2": 0.71, "work_to_part_J_per_m2": 0.71, "work_to_part_before_sides_relax_J_per_m2": 0.81, "work_to_part_by_PET_MAD_J_per_m2": 0.38, "given_back_as_sides_relax_J_per_m2": {"film": 0.04, "ceramic": 0.06}, "contact_angle_degrees": 132, "metal_surface_energy_J_per_m2": 2.1, "ceramic_surface_energy_mean_of_both_faces_J_per_m2": 0.69, "first_layer_above_highest_ceramic_atom_angstrom": 2.23, "first_layer_to_nearest_ceramic_atom": {"Pd–Ba": {"least_angstrom": 3.05, "mean_angstrom": 3.51, "film_atoms": 10, "film_atoms_near_the_least": 6, "near_means_within_angstrom": 0.35}, "Pd–O": {"least_angstrom": 2.21, "mean_angstrom": 3.02, "film_atoms": 10, "film_atoms_near_the_least": 3, "near_means_within_angstrom": 0.35}, "Pd–W": {"least_angstrom": 3.62, "mean_angstrom": 4.14, "film_atoms": 10, "film_atoms_near_the_least": 6, "near_means_within_angstrom": 0.35}}, "in_the_top_angstrom_of_a_cell_of_the_bare_face": "3 O and 1 Ba", "area_angstrom2": 77.3, "film_principal_strains": [0.0202, 0.0006], "angle_as_laid_between_film_shortest_in_plane_bond_and_face_shortest_repeat_degrees": 0.0, "k_mesh": [5, 2, 1], "electron_barrier_with_HSE06_edges_eV": 3.16, "ceramic_HSE06_gap_on_its_mesh_eV": 6.33, "barrier_range_over_the_middle_atoms_eV": 0.39, "barrier_definition": "The bulk's HSE06 conduction edge, lined up on the electrostatic potential at the slab's middle atoms, less the slab's r²SCAN+rVV10 Fermi level. The range is the span of those atoms' line-ups. That span is between single sites of a thin, relaxed slab, and isn't the mean's error. In 173 test designs the innermost atoms alone moved the mean by at most about 0.25 eV.", "bulk_HSE06_and_r2SCAN_edges_seconds_on_16_CPUs": 168, "crystals": ["BaWO₄ is indexed in I41/a, with a = 5.615 Å, c = 12.570 Å, as DFT relaxed it. It started from the Materials Project's entry mp-19048, which PET-MAD relaxed first."], "structure_relaxed_by_PET_MAD": {"cell_angstrom": [[2.12, 5.199, 0.0], [-12.748, 5.199, 0.0], [0.0, 0.0, 28.014]], "elements": ["Ba", "Ba", "O", "O", "O", "O", "O", "O", "W", "W", "O", "O", "O", "O", "W", "W", "O", "O", "O", "O", "O", "O", "Ba", "Ba", "Ba", "Ba", "O", "O", "O", "O", "O", "O", "W", "W", "O", "O", "O", "O", "W", "W", "O", "O", "O", "O", "O", "O", "Ba", "Ba", "Pd", "Pd", "Pd", "Pd", "Pd", "Pd", "Pd", "Pd", "Pd", "Pd", "Pd", "Pd", "Pd", "Pd", "Pd", "Pd", "Pd", "Pd", "Pd", "Pd", "Pd", "Pd", "Pd", "Pd", "Pd", "Pd", "Pd", "Pd", "Pd", "Pd", "Pd", "Pd", "Pd", "Pd", "Pd", "Pd", "Pd", "Pd", "Pd", "Pd"], "positions_angstrom": [[-4.735, 4.893, 5.621], [-10.049, 10.092, 5.621], [0.157, 4.12, 5.5], [-7.277, 4.12, 5.5], [-2.626, 3.437, 5.849], [-7.94, 8.636, 5.849], [-2.678, 6.441, 6.377], [-10.112, 6.441, 6.377], [-1.026, 3.404, 6.611], [-6.34, 8.603, 6.611], [-0.538, 1.693, 6.879], [-5.852, 6.892, 6.879], [-5.365, 3.645, 7.792], [-10.678, 8.844, 7.792], [-4.781, 1.962, 7.989], [-10.095, 7.161, 7.989], [-1.059, 4.262, 8.184], [-8.493, 4.262, 8.184], [-3.159, 2.045, 8.727], [-8.473, 7.244, 8.727], [-3.73, 6.19, 9.04], [-11.164, 6.19, 9.04], [-1.073, 0.438, 9.259], [-6.387, 5.637, 9.259], [-2.566, 4.11, 10.518], [-10.027, 4.094, 10.489], [-5.242, 3.711, 10.884], [-10.596, 8.938, 10.889], [-0.484, 2.46, 11.023], [-5.802, 7.684, 10.952], [-0.486, 5.395, 11.964], [-7.948, 5.417, 11.726], [1.117, 2.601, 11.807], [-4.217, 7.803, 11.769], [-3.523, 6.165, 11.935], [-10.933, 6.159, 11.951], [-3.167, 2.834, 12.943], [-8.619, 7.979, 12.895], [-2.807, 1.164, 13.444], [-8.105, 6.308, 13.267], [0.987, 3.168, 13.469], [-6.478, 3.201, 13.418], [-1.306, 1.177, 14.422], [-6.535, 6.411, 14.055], [-1.976, 5.74, 14.525], [-9.211, 5.502, 14.448], [-4.481, 4.854, 14.04], [-11.861, 4.864, 14.063], [-12.814, 9.713, 16.734], [-10.293, 8.682, 16.838], [-7.772, 7.657, 16.708], [-5.207, 6.665, 16.738], [-15.378, 10.792, 16.643], [-11.762, 12.336, 16.575], [-9.226, 11.313, 16.844], [-6.699, 10.228, 16.57], [-4.12, 9.233, 16.755], [-14.32, 13.377, 16.743], [-13.578, 11.555, 18.639], [-11.058, 10.53, 18.67], [-8.465, 9.474, 18.664], [-5.955, 8.477, 18.624], [-3.385, 7.406, 18.647], [-14.64, 8.945, 18.617], [-12.139, 7.919, 18.665], [-9.518, 6.861, 18.673], [-6.997, 5.842, 18.634], [-4.41, 4.826, 18.626], [-12.841, 9.742, 20.568], [-10.291, 8.703, 20.568], [-7.742, 7.663, 20.568], [-5.192, 6.623, 20.568], [-15.39, 10.782, 20.568], [-11.781, 12.342, 20.568], [-9.231, 11.302, 20.568], [-6.682, 10.262, 20.568], [-4.132, 9.223, 20.568], [-14.33, 13.382, 20.568], [-13.586, 11.562, 22.514], [-11.036, 10.522, 22.514], [-8.486, 9.483, 22.514], [-5.937, 8.443, 22.514], [-3.387, 7.403, 22.514], [-14.646, 8.963, 22.514], [-12.096, 7.923, 22.514], [-9.546, 6.883, 22.514], [-6.997, 5.843, 22.514], [-4.447, 4.803, 22.514]]}, "structure_relaxed_by_DFT": {"cell_angstrom": [[2.12, 5.199, 0.0], [-12.748, 5.199, 0.0], [0.0, 0.0, 28.014]], "elements": ["Ba", "Ba", "O", "O", "O", "O", "O", "O", "W", "W", "O", "O", "O", "O", "W", "W", "O", "O", "O", "O", "O", "O", "Ba", "Ba", "Ba", "Ba", "O", "O", "O", "O", "O", "O", "W", "W", "O", "O", "O", "O", "W", "W", "O", "O", "O", "O", "O", "O", "Ba", "Ba", "Pd", "Pd", "Pd", "Pd", "Pd", "Pd", "Pd", "Pd", "Pd", "Pd", "Pd", "Pd", "Pd", "Pd", "Pd", "Pd", "Pd", "Pd", "Pd", "Pd", "Pd", "Pd", "Pd", "Pd", "Pd", "Pd", "Pd", "Pd", "Pd", "Pd", "Pd", "Pd", "Pd", "Pd", "Pd", "Pd", "Pd", "Pd", "Pd", "Pd"], "positions_angstrom": [[-4.735, 4.893, 5.621], [-10.049, 10.092, 5.621], [0.157, 4.12, 5.5], [-7.277, 4.12, 5.5], [-2.626, 3.437, 5.849], [-7.94, 8.636, 5.849], [-2.678, 6.441, 6.377], [-10.112, 6.441, 6.377], [-1.026, 3.404, 6.611], [-6.34, 8.603, 6.611], [-0.538, 1.693, 6.879], [-5.852, 6.892, 6.879], [-5.365, 3.645, 7.792], [-10.678, 8.844, 7.792], [-4.781, 1.962, 7.989], [-10.095, 7.161, 7.989], [-1.059, 4.262, 8.184], [-8.493, 4.262, 8.184], [-3.159, 2.045, 8.727], [-8.473, 7.244, 8.727], [-3.73, 6.19, 9.04], [-11.164, 6.19, 9.04], [-1.073, 0.438, 9.259], [-6.387, 5.637, 9.259], [-2.586, 4.109, 10.508], [-10.043, 4.094, 10.471], [-5.252, 3.642, 10.818], [-10.595, 8.886, 10.822], [-0.503, 2.466, 11.031], [-5.829, 7.69, 10.946], [-0.473, 5.419, 11.848], [-7.958, 5.44, 11.621], [1.109, 2.603, 11.793], [-4.24, 7.794, 11.759], [-3.57, 6.148, 11.963], [-10.961, 6.153, 11.966], [-3.186, 2.81, 12.917], [-8.623, 7.961, 12.867], [-2.77, 1.136, 13.366], [-8.061, 6.293, 13.189], [0.99, 3.245, 13.428], [-6.493, 3.288, 13.372], [-1.244, 1.163, 14.306], [-6.449, 6.415, 13.889], [-1.92, 5.642, 14.428], [-9.147, 5.444, 14.355], [-4.452, 4.805, 14.071], [-11.806, 4.837, 14.076], [-12.801, 9.702, 16.682], [-10.278, 8.678, 16.767], [-7.744, 7.66, 16.669], [-5.19, 6.652, 16.684], [-15.342, 10.822, 16.585], [-11.771, 12.336, 16.51], [-9.212, 11.333, 16.793], [-6.678, 10.249, 16.504], [-4.124, 9.219, 16.702], [-14.315, 13.396, 16.72], [-13.558, 11.56, 18.569], [-11.044, 10.538, 18.586], [-8.449, 9.483, 18.585], [-5.941, 8.478, 18.567], [-3.374, 7.395, 18.581], [-14.627, 8.956, 18.55], [-12.125, 7.922, 18.602], [-9.503, 6.862, 18.6], [-6.995, 5.838, 18.564], [-4.411, 4.831, 18.562], [-12.829, 9.746, 20.473], [-10.279, 8.706, 20.473], [-7.73, 7.666, 20.473], [-5.18, 6.627, 20.473], [-15.378, 10.786, 20.473], [-11.768, 12.346, 20.473], [-9.219, 11.306, 20.473], [-6.669, 10.266, 20.473], [-4.12, 9.226, 20.473], [-14.318, 13.385, 20.473], [-13.573, 11.566, 22.419], [-11.024, 10.526, 22.419], [-8.474, 9.486, 22.419], [-5.925, 8.446, 22.419], [-3.375, 7.407, 22.419], [-14.634, 8.966, 22.419], [-12.084, 7.926, 22.419], [-9.534, 6.887, 22.419], [-6.985, 5.847, 22.419], [-4.435, 4.807, 22.419]]}, "run_times": ["search of a film's placings with PET-MAD (88 atoms): 71 s on 16 vCPUs (Intel Xeon).", "r²SCAN+rVV10 relaxation of a slab, 5 runs (40 to 88 atoms): 33 to 178 s each on 16 vCPUs (AMD EPYC, Intel Xeon).", "r²SCAN+rVV10 levels of a slab (88 atoms): 54 s on 16 vCPUs (AMD EPYC)."]}